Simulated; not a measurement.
{"formula": "WMo3", "space_group": "Cmmm", "property": "relaxed structure and formation energy", "method": {"name": "r²SCAN", "program": "dft", "known_error": "On alloys and other crystals with few anions or none in our tests, it missed measured formation enthalpies by 0.05 eV per atom and volumes by 1.5% on average. Its competing phases and elements may have used one too. Put on one zero, their energies agreed within 0.13 meV per atom in nine of ten, but about one magnetic run in fifty ended in another state."}, "notes": ["A learned potential took the relaxation's first steps, and DFT finished it. No distortion of lower symmetry was looked for, except any that an order of spins or orbitals brings, so the crystal may be unstable against one.", "The values with spin–orbit coupling rest on a further run, with no atom moved. All the others leave it out.", "The hull is built from a list of measured and predicted phases of these elements, in the same method. Most of those were relaxed by a learned potential and then loosely by DFT, which in a few left the potential's cell as it was.", "In our tests the cohesive energies of 22 transition metals missed by 0.4 eV per atom on average, and a compound carries its elements' errors in proportion.", "The states at the Fermi level are averaged over about 0.1 eV.", "A label such as Mo1 counts that element's sites, in the structure's order.", "The formation energy is relative to bcc W and bcc Mo."], "caution": "Some of these results are doubtful; see the notes after them.", "values": {"formation_energy_eV_per_atom": 0.002, "energy_above_hull_meV_per_atom": 6, "cohesive_energy_eV_per_atom": 6.21, "band_gap_eV": 0.0, "states_at_fermi_level_per_eV_per_atom": 0.51, "unenhanced_sommerfeld_coefficient_mJ_per_K2_per_mol_of_atoms": 1.2, "density_g_per_cm3": 12.46, "volume_Å3_per_atom": 15.72, "magnetic_order": "none", "formation_energy_with_spin_orbit_eV_per_atom": 0.006, "band_gap_with_spin_orbit_eV": 0.0, "states_at_fermi_level_with_spin_orbit_per_eV_per_atom": 0.51, "dimensions_of_bonding": 3, "is_polar": false, "nearest_neighbours_Å": {"Mo–Mo": 2.73, "W–W": 2.73}, "neighbours": {"W": "6 W (4 at 2.73 and 2 at 3.16 Å) and 8 Mo (4 at 2.74 and 4 at 3.16 Å)", "Mo1": "14 Mo (8 at 2.73, 4 at 3.15 and 2 at 3.16 Å)", "Mo2": "10 Mo (6 at 2.73, 2 at 3.15 and 2 at 3.16 Å) and 4 W (2 at 2.74 and 2 at 3.16 Å)"}, "lowest_mixture_of_other_formulas": [{"formula": "WMo", "space_group": "Pm-3m", "share_of_atoms": 0.5, "formation_energy_eV_per_atom": -0.008, "structure_is_from": "OQMD"}, {"formula": "Mo", "share_of_atoms": 0.5}], "energy_above_that_mixture_meV_per_atom": 6}, "structure": {"cell": {"a": 3.155, "b": 4.465, "c": 8.925}, "sites": [["W", "2a", 0, 0, 0], ["Mo", "2d", 0, 0, 0.5], ["Mo", "4l", 0, 0.5, 0.2504]], "relaxed_in": "r²SCAN", "before_relaxation": {"source": "a calculated one from the Alexandria database", "space_group": "Cmmm", "cell": {"a": 3.172, "b": 4.474, "c": 8.98}, "sites": [["W", "2a", 0, 0, 0], ["Mo", "2d", 0, 0, 0.5], ["Mo", "4l", 0, 0.5, 0.2505]]}}, "notes_on_the_results": {"notes": ["Another structure of this formula, one from OQMD in space group Fm-3m, lies 4 meV per atom below the crystal, which counts as a tie, and has nearly the same volume.", "No lower state came from starting with parallel spins."]}, "run_times": {"relaxation_and_ground_state": ["The learned potential PET-MAD, first guess at the structure, which DFT may not use (4 atoms): 16 s on 4 vCPUs (Intel Xeon).", "r²SCAN single point, 4 runs (4 atoms): from 9 s (144 k-points, spin-polarised) to 10 s (484 k-points, spin-polarised, light settings) on 4 vCPUs (AMD EPYC), summing to 37 s.", "r²SCAN relaxation (4 atoms, 576 k-points, 5 steps): 14 s on 4 vCPUs (AMD EPYC).", "r²SCAN relaxation (4 atoms, 3,456 k-points, 6 steps): 16 s on 16 vCPUs (AMD EPYC).", "r²SCAN single point with band energies (4 atoms, 784 k-points, bands at 556 k-points): 15 s on 4 vCPUs (AMD EPYC).", "r²SCAN single point with density of states (4 atoms, 3,087 k-points): 10 s on 16 vCPUs (AMD EPYC).", "r²SCAN+SOC single point with density of states (4 atoms, 3,087 k-points): 29 s on 16 vCPUs (Intel Xeon).", "Together these used 20 vCPU-minutes."]}}